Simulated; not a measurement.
{"formula": "YScPt4In2", "space_group": "P-6m2", "property": "electric field gradients and quadrupole couplings", "method": {"name": "r²SCAN", "program": "dft", "known_error": "These runs use's own PAW data, which differ from the ground state's."}, "notes": ["The gradients are for atoms at rest. Vzz is the tensor's principal value of largest size. A coupling is the size of eQVzz/h, for the isotope's tabulated quadrupole moment Q (Stone, IAEA, INDC(NDS)-0833, 2021). A site's number counts its element's sites in the structure's order.", "Spin–orbit coupling is left out, which can move the gradients at and beside Pt and In. In our tests it moved some heavy elements' by next to nothing, and Bi's in Bi₂Se₃ by over half."], "caution": "Some of these results are doubtful; see the notes after them.", "values": {"sites": {"Y": {"Vzz_1e21_V_per_m2": -4.21, "asymmetry": 0.0}, "Sc": {"Vzz_1e21_V_per_m2": -2.23, "asymmetry": 0.0, "isotope": "45Sc", "quadrupole_coupling_size_MHz": 11.9, "highest_NQR_line_MHz": 2.54}, "Pt1": {"Vzz_1e21_V_per_m2": -16.7, "asymmetry": 0.0, "Vzz_axis": "along c (towards a neighbouring Pt)"}, "Pt2": {"Vzz_1e21_V_per_m2": -13.8, "asymmetry": 0.0, "Vzz_axis": "along c (along its bonds to Pt and Sc)"}, "In": {"Vzz_1e21_V_per_m2": 17.0, "asymmetry": 0.0, "isotope": "115In", "quadrupole_coupling_size_MHz": 318, "highest_NQR_line_MHz": 53.0}}}, "structure": {"cell": {"a": 4.512, "c": 8.817}, "sites": [["Y", "1a", 0, 0, 0], ["Sc", "1d", "1/3", "2/3", 0.5], ["Pt", "2g", 0, 0, 0.3465], ["Pt", "2h", "1/3", "2/3", 0.1646], ["In", "2i", "2/3", "1/3", 0.2585]], "relaxed_in": "r²SCAN", "starting_structure": "a calculated one from the Open Quantum Materials Database"}, "ground_state": {"method": "r²SCAN", "program": "dft", "energy_above_hull_meV_per_atom": 22, "magnetic_order": "none"}, "notes_on_the_results": {"notes": ["By Löwdin's projections in the DFT code, Pt1's d orbitals hold 9.09 electrons, and dxy + dx²−y² − (dxz + dyz)/2 − dz² is −0.06, with z along the axis of Vzz; Pt2's d orbitals hold 9.09 electrons, and dxy + dx²−y² − (dxz + dyz)/2 − dz² is −0.06, with z along the axis of Vzz. These counts move charge from anions to cations, so they compare only between sites with like neighbours, and to about 0.03 electron. A positive imbalance makes Vzz more positive, but uneven p orbitals, which aren't counted, often outweigh it.", "The gradient at Pt1 and Pt2 is what is left of large parts that cancel.", "At Y, Sc and In, a coarser mesh of k-points may change the gradient by up to a quarter, or by 0.04 × 10²¹ V/m² where it is small.", "We haven't compared a gradient at Pt1 and Pt2 with measurement, so the known error doesn't cover it."]}, "run_times": {"this_property": ["r²SCAN single point with electric field gradients (8 atoms, 3,240 k-points): 2.5 min on 4 vCPUs (Intel Xeon).", "r²SCAN single point with electric field gradients on a coarser k-mesh as a check (8 atoms, 1,568 k-points): 74 s on 4 vCPUs (Intel Xeon).", "r²SCAN single point (8 atoms, 726 k-points): 53 s on 4 vCPUs (Intel Xeon).", "Together these used 18 vCPU-minutes."]}}